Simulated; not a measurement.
{"formula": "Mn2PdN", "space_group": "Pmmn", "property": "magnetic ground state among collinear orders", "method": {"name": "r²SCAN", "program": "dft", "known_error": "On metals of V to Ni other than oxides and halides in our tests, it told rightly whether a magnet has a net moment or is an antiferromagnet in 82 of 96, made strong magnets' net moments 14% too large on average, and gave moments to 13 of 22 that have no magnetic order. Its competing phases and elements may have used any of our builds. Put on one zero, their energies agreed within 0.13 meV per atom in nine of ten, but about one magnetic run in fifty ended in another state."}, "notes": ["The moments are spins alone, and a site's is that within a sphere whose radius is about 0.4 of its atom's shortest bond.", "A label such as Mn1 counts that element's sites, in the structure's order.", "Plain r²SCAN's moments in the antiferromagnetic metals that we tested were about right where the measured ones are large, but 1 to 2 μB too high where those are about 2 μB or less. Plain r²SCAN also gives moments, small or large, to many metals that have no magnetic order.", "r²SCAN's large moments on Mn made several metals' volumes over 5% too large in our tests."], "caution": "Some of these results are doubtful; see the notes after them.", "values": {"magnetic_order": "antiferromagnetic", "kind_of_order_is_decided_in_this_method": true, "net_moment_μB_per_formula_unit": 0.0, "site_moments_μB": {"Mn1": [3.27, -3.27], "Mn2": [3.51, -3.51]}, "list_of_orders": [{"order": "the ground state's order (spins opposed in half of the Mn1–Mn1 pairs at 2.85 Å, all at 2.90 Å, half of the Mn1–Mn2 pairs at 2.93 Å, all at 2.96 Å, none of the Mn1–Mn1 pairs at 4.03 Å, none of the Mn1–Mn2 pairs at 4.14 Å and all at 5.41 Å)", "energy_meV_per_magnetic_atom": -257}, {"order": "spins opposed in half of the Mn1–Mn1 pairs at 2.85 Å, all at 2.90 Å, half of the Mn1–Mn2 pairs at 2.93 Å, all at 2.96 Å, none of the Mn1–Mn1 pairs at 4.03 Å, none of the Mn1–Mn2 pairs at 4.14 Å and none at 5.41 Å", "energy_meV_per_magnetic_atom": -235}, {"order": "spins opposed in half of the Mn1–Mn1 pairs at 2.85 Å, all at 2.90 Å, half of the Mn1–Mn2 pairs at 2.93 Å, all at 2.96 Å, all of the Mn1–Mn1 pairs at 4.03 Å, none of the Mn1–Mn2 pairs at 4.14 Å and none at 5.41 Å", "energy_meV_per_magnetic_atom": -226}, {"order": "spins opposed in half of the Mn1–Mn1 pairs at 2.85 Å, all at 2.90 Å, half of the Mn1–Mn2 pairs at 2.93 Å, none at 2.96 Å, all of the Mn1–Mn1 pairs at 4.03 Å, all of the Mn1–Mn2 pairs at 4.14 Å and none at 5.41 Å", "energy_meV_per_magnetic_atom": -205}, {"order": "parallel spins", "energy_meV_per_magnetic_atom": 0}]}, "structure": {"origin_choice": 2, "cell": {"a": 2.898, "b": 4.033, "c": 8.363}, "sites": [["Mn", "2a", 0.25, 0.25, 0.0837], ["Mn", "2a", 0.25, 0.25, 0.7302], ["Pd", "2a", 0.25, 0.25, 0.4113], ["N", "2b", 0.25, 0.75, 0.0922]], "relaxed_in": "r²SCAN", "starting_structure": "a calculated one from the Alexandria database"}, "ground_state": {"method": "r²SCAN", "program": "dft", "energy_above_hull_meV_per_atom": 71}, "notes_on_the_results": {"notes": ["By their coarse meshes of k-points, the list's energies can be several meV off.", "Spins are opposed in half of the Mn1–Mn1 pairs at 2.85 Å and in all at 2.90 Å. The pairs that N bridges at over 140° are Mn–N–Mn at 4.03 Å (176°) and 4.14 Å (180°), all parallel.", "This is the lowest state found from 41 collinear starts. The list's distances and energies, per Mn, are from rougher runs with fewer k-points, on one structure close to the final one. With the two compared states relaxed and with the full k-points, this state lies 233 meV per Mn below parallel spins. The list leaves out further states, from −221 up.", "In its magnetic order, a distortion strains the crystal by up to 1.8% and shifts atoms by up to 0.03 Å, which is averaged out in the structure that is given. Before that averaging, Mn2 has 2 N at 2.02 and 2.13 Å; Mn1 has 4 N (2 at 2.02, 1 at 2.04 and 1 at 2.09 Å)."]}}